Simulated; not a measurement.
{"formula": "C9H6CrO3", "space_group": "P2_1/m", "property": "doping limits", "method": {"name": "r²SCAN+rVV10 supercells of the charged native defects, at one k-point, corrected for their size, and set against HSE06's band edges", "program": "VASP 6.6.1, with our DFT code for the band edges and the permittivity, and pydefect 0.10.1 for the correction", "known_error": "Where two crystals' limits differed by 0.75 eV or more, the one with the lower value had reached the higher measured carrier density in 26 of 26 p-type pairs, mostly against three oxides, and 36 of 47 n-type ones, and in wide gaps the limits can be too hopeful by 0.7 eV or more."}, "notes": ["A limit is the Fermi level at which the first of these native defects costs nothing, and says nothing of whether a dopant dissolves or is shallow.", "The remaining notes are on the crystal's structure and ground state.", "In a crystal of molecules, the gap in r²SCAN+rVV10 was typically 35 to 45% narrower than by G₀W₀ in our tests."], "caution": "Some of these results are doubtful; see the notes after them.", "values": {"host_band_gap_eV": 4.17, "p_type_limit_above_valence_band_eV": null, "n_type_limit_below_conduction_band_eV": null, "growth_for_these_limits": "the one that needs the least gas", "are_only_lower_bounds": true}, "structure": {"cell": {"a": 5.878, "b": 10.782, "c": 6.422, "beta": 99.8}, "sites": [["Cr", "2e", 0.1669, 0.25, 0.4828], ["H", "4f", 0.1074, 0.0187, 0.7316], ["H", "4f", 0.2559, 0.6345, 0.3968], ["H", "4f", 0.4698, 0.1351, 0.8642], ["C", "2e", 0.944, 0.25, 0.2491], ["C", "4f", 0.099, 0.6843, 0.3358], ["C", "4f", 0.1053, 0.1192, 0.7369], ["C", "4f", 0.3115, 0.1851, 0.8108], ["C", "4f", 0.3252, 0.1347, 0.3592], ["O", "2e", 0.7957, 0.25, 0.1048], ["O", "4f", 0.4275, 0.0631, 0.2759]], "relaxed_in": "r²SCAN+rVV10", "starting_structure": "a measured one from the Crystallography Open Database"}, "ground_state": {"method": "r²SCAN+rVV10", "program": "our DFT code", "energy_above_hull_meV_per_atom": 354, "magnetic_order": "none"}, "notes_on_the_results": {"notes": ["The limits are from vacancies of Cr, H, C and O; the vacancies of whole C₆H₆ and CO groups; interstitial Cr, H, C and O; the antisites Cr on H, Cr on C, Cr on O, H on Cr, H on C, H on O, C on Cr, C on H, C on O, O on Cr, O on H and O on C. Of the sites of C, only three were calculated. Net charges are in brackets, with any spin. The elements' usual charges are no guide here, so each is taken with its electrons paired at growing charges of both signs, up to one that is too great for it, and beyond 4 only as far as its ions' full charges lead. Unpaired electrons are tried where one of those states has a level for them. A listed state needn't be the defect's stable one anywhere in the gap, and at a high charge may include carriers that the host traps beside it. A defect that rebuilds its bonds in a way that wasn't calculated may cost less, which would make a limit too hopeful. No group was calculated as an interstitial. The supercell has 114 atoms, and its images lie 9.4 Å apart. There, at one mean-value k-point, away from Γ, VASP relaxed 406 defect structures with PBEsol, and then, with r²SCAN+rVV10, each defect's best at each charge that it held. A relaxation stops, often at its first step in the second functional, once it is predicted to gain under 4 meV more in the first or 8 meV in the second, and that gain is counted. One that runs out of steps may have up to 50 meV left. The size correction (after Kumagai and Oba) uses a static permittivity of 3.6 to 3.9 by axis.", "Aligned by the mean electrostatic potential, HSE06's valence-band top lies 0.40 eV below r²SCAN+rVV10's, and its conduction-band bottom 0.44 eV above r²SCAN+rVV10's, whose gap is 3.34 eV with the supercell's settings. HSE06 can make a gap this wide too narrow, and both limits too hopeful. In our tests the limits were up to 0.7 eV too hopeful in main-group oxides and nitrides, and the gaps fell shortest in salts, while those of titanates and a tantalate were about right. The chemical potentials are bounded by the crystal's competing phases, calculated in our DFT code with r²SCAN+rVV10 at 0 K, and by H₂ and O₂ at 1000 K and 1 bar, with free energies from CODATA and the NIST-JANAF tables. Any lower form of its own formula is ignored. These energies put the crystal 354 meV per atom above its competing phases of other formulas, so it is taken as level with them, which narrows the chemical potentials' range or fixes them. No growth is in equilibrium with so unstable a crystal. Its own atoms' chemical potentials are on average 0.35 eV higher than those that are used, and one element's may be many times that, which could shift a limit either way.", "p-type limit: not settled, since a calculation gave no energy for interstitial Cr (4+), Cr on H (3+) and Cr on O (4+), which might pin first. The structures that did settle put it at 0.15 eV or more, counted from the valence-band top into the gap. With the Fermi level at that value, H on C (+, spin 1) costs nothing. This is with chemical potentials, counted from the elements at 0 K, of −2.54 eV for Cr, −0.32 eV for H, 0.00 eV for C and −2.56 eV for O, in equilibrium with elemental C, solid CH₄ from the Materials Project, solid Cr(OH)₃ (structure by analogy) and solid H₂O from the Materials Project. By these energies the crystal can't form from H₂ and O₂ at 1000 K and 1 bar (−0.71 eV for H and −1.10 eV for O), so the growth that needs the least of those gases is taken, whether or not it is the best. For p-type doping it is usually the worst.", "In that growth, with the Fermi level at the valence-band top, the formation energies, in the order in which the donors would pin it, are −0.15 eV for H on C (+, spin 1), 0.31 eV for interstitial H (+), 0.55 eV for the CO vacancy (+, spin 1/2), 1.20 eV for H on O (+), 1.40 eV for H on Cr (+), 2.87 eV for O on H (2+, spin 1/2), 3.23 eV for interstitial Cr (2+, spin 2), 3.70 eV for O on C (2+), 1.90 eV for O on H (+, spin 1), 3.92 eV for Cr on H (2+, spin 3/2), 5.89 eV for Cr on C (3+, spin 1/2), 2.30 eV for C on H (+), 4.86 eV for Cr on C (2+, spin 2), 2.79 eV for the H vacancy (+), 3.07 eV for interstitial O (+, spin 1/2), 3.13 eV for interstitial C (+, spin 1/2), 6.37 eV for C on O (2+), 3.28 eV for interstitial Cr (+, spin 5/2), 3.29 eV for O on C (+, spin 1/2), 3.41 eV for Cr on H (+, spin 2), 3.42 eV for the O vacancy (+, spin 1/2) and 3.93 eV for Cr on C (+, spin 3/2). Where a defect costs more at a greater charge, by these energies it never takes that charge with the Fermi level in the gap. For a lower form of the H vacancy (+), interstitial Cr (6+), interstitial C (2+), Cr on C (4+), Cr on O (2+) and a lower form of O on H (+, spin 1) there is only a rough estimate from PBEsol, by which each would pin the Fermi level later. H on C (+, spin 1) has 1 O at 0.97 Å, where C had 1 O at 1.16 Å, and lies 1.2 Å off the site, and one O atom has moved 1.0 Å towards the defect's site.", "n-type limit: not settled, since a calculation gave no energy for Cr on O (4−) and the atoms didn't settle around H on Cr (−), which might pin first. The structures that did settle put it at 0.76 eV or more, counted from the conduction-band bottom into the gap. With the Fermi level at that value, interstitial H (−) and O on H (−) cost nothing. This is with chemical potentials, counted from the elements at 0 K, of −2.52 eV for Cr, −0.32 eV for H, 0.00 eV for C and −2.56 eV for O, in equilibrium with elemental C, solid CH₄ from the Materials Project and solid Cr(OH)₃ (structure by analogy). By these energies the crystal can't form from H₂ and O₂ at 1000 K and 1 bar (−0.71 eV for H and −1.10 eV for O), so the growth that needs the least of those gases is taken, whether or not it is the best. For p-type doping it is usually the worst.", "In that growth, with the Fermi level at the conduction-band bottom, the formation energies, in the order in which the acceptors would pin it, are −0.76 eV for interstitial H (−), −0.76 eV for O on H (−), −0.72 eV for H on C (−), −1.16 eV for the C vacancy (2−), −0.56 eV for the CO vacancy (−, spin 1/2), −0.37 eV for H on C (2−, spin 1/2), −0.04 eV for interstitial O (−, spin 1/2), −0.02 eV for the C vacancy (−, spin 1/2), 0.06 eV for interstitial O (2−), 0.19 eV for the CO vacancy (2−), 1.06 eV for H on C (3−), 0.83 eV for H on O (2−, spin 1/2), 1.01 eV for the C₆H₆ vacancy (2−, spin 1), 0.53 eV for the C₆H₆ vacancy (−, spin 1/2), 1.07 eV for C on O (2−), 1.81 eV for C on H (3−), 0.63 eV for the H vacancy (−), 2.05 eV for H on O (3−), 0.72 eV for C on H (−), 1.52 eV for C on H (2−, spin 1/2), 1.72 eV for interstitial C (2−), 2.44 eV for O on C (2−), 5.01 eV for interstitial Cr (4−, spin 2), 1.44 eV for interstitial C (−, spin 1/2), 3.07 eV for Cr on C (2−, spin 1), 3.18 eV for the O vacancy (2−), 5.16 eV for Cr on H (3−, spin 2), 5.19 eV for the C vacancy (3−, spin 1/2), 7.01 eV for the C vacancy (4−), 5.38 eV for interstitial Cr (3−, spin 1/2), 3.84 eV for interstitial Cr (2−, spin 1), 1.93 eV for C on O (−, spin 1/2), 4.33 eV for Cr on H (2−, spin 3/2), 2.29 eV for H on O (−), 6.92 eV for Cr on O (3−, spin 3/2), 2.71 eV for the O vacancy (−, spin 1/2), 2.88 eV for O on C (−, spin 1/2), 6.33 eV for Cr on O (2−, spin 2), 3.21 eV for Cr on C (−, spin 1/2), 3.97 eV for interstitial Cr (−, spin 3/2), 4.19 eV for Cr on H (−, spin 1) and 6.44 eV for Cr on O (−, spin 3/2). Where a defect costs more at a greater charge, by these energies it never takes that charge with the Fermi level in the gap. For the Cr vacancy (2−), a lower form of the C vacancy (4−), a lower form of the O vacancy (2−), a lower form of Cr on H (−, spin 1), a lower form of Cr on H (3−, spin 2), Cr on C (4−), a lower form of Cr on O (2−, spin 2), a lower form of H on O (3−), C on Cr (2−), O on Cr (2−) and a lower form of O on C (2−) there is only a rough estimate from PBEsol, by which each would pin the Fermi level later. Interstitial H (−) has 1 C at 1.11 Å.", "The Cr vacancy (2+), the Cr vacancy (+), the H vacancy (3+), the H vacancy (2+), the C vacancy (2+), the C vacancy (+), the O vacancy (2+), the C₆H₆ vacancy (2+), the C₆H₆ vacancy (+), the CO vacancy (2+), interstitial Cr (3+), interstitial H (3+), interstitial H (2+), interstitial C (4+), interstitial C (3+), interstitial O (2+), Cr on O (8+), H on Cr (3+), H on Cr (2+), H on C (3+), H on C (2+), H on O (3+), H on O (2+), C on Cr (2+), C on Cr (+), C on H (3+), C on H (2+), C on O (4+), C on O (+), C on O (3+), O on Cr (2+), O on Cr (+), O on H (3+), O on C (4+) and O on C (3+) are left out, since each doesn't hold that charge here, and takes electrons from the valence band or from distant atoms. The Cr vacancy (4−), the H vacancy (3−), the C vacancy (5−), the O vacancy (4−), the C₆H₆ vacancy (4−), the CO vacancy (4−), interstitial H (3−), interstitial C (4−), interstitial O (4−), H on Cr (3−), H on O (4−), C on Cr (4−), C on O (4−), O on Cr (4−), O on H (3−) and O on C (4−) are left out, since each doesn't hold that charge here, and gives electrons to the conduction band or to distant atoms. Cr on H (5+) and Cr on O (6+) are left out, since each gave no energy, so a limit may in truth lie deeper in the gap. Whether a defect holds a charge was tested only in PBEsol or r²SCAN, so a state that is left out might be held with the Fermi level between r²SCAN's band edge and HSE06's. One of the runs for each of the C vacancy (2+), interstitial Cr (6+), interstitial C (2+), interstitial O (2+), Cr on C (2+, spin 2), Cr on C (4+), Cr on C (+, spin 3/2), Cr on O (2+), Cr on O (8+), H on O (3+), C on O (2+), C on O (4+), O on C (4+), Cr on C (4−) and Cr on C (−, spin 1/2) gave no usable energy, so a cheaper form may have been missed. A hole or an electron in a wide orbital that is made of a band's own states is taken to move with that band's edge from r²SCAN to HSE06. The formation energies above include that change, which is 0.40 eV for the O vacancy (+, spin 1/2), 0.40 eV for interstitial O (+, spin 1/2), 0.40 eV for Cr on C (3+, spin 1/2), 0.80 eV for C on O (2+) and 0.40 eV for O on H (2+, spin 1/2)."]}, "run_times": {"this_property": ["Our DFT code, r²SCAN single point, 2 runs (38 atoms): 7 s (36 k-points) and 11 s (108 k-points) on 16 vCPUs (AMD EPYC).", "Our DFT code, r²SCAN single point with band energies, 3 runs (38 atoms): from 8 s (36 k-points, bands at 38 k-points) to 16 s (36 k-points, bands at 87 k-points) on 16 vCPUs, summing to 35 s.", "Our DFT code, HSE06 single point with band energies (38 atoms, 20 k-points, bands at 2 k-points): 2.6 min on 16 vCPUs (Intel Xeon).", "Our DFT code, r²SCAN DFPT Γ-point phonons, permittivity and Born charges with their ground state (38 atoms, 36 k-points, further k-points of its own for the field's response): 2.1 min on 16 vCPUs (Intel Xeon).", "pydefect, finite-size charge corrections, 470 runs: 1 to 4 s each on 4 vCPUs, summing to 17 min.", "Its runs, timed or not, include those on the perfect crystal, and any on an element, but not those behind its hull of competing phases."]}}